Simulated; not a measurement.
{"what": "The passage of one Al atom through monolayer 1H-NbS₂ with two S vacancies, one in each face and as close as they can be.", "series": ["Metals through monolayer 1H-NbS₂ with two S vacancies, one in each face and as close as they can be (the metal changes)", "Al through openings in monolayer 1H-NbS₂ (the opening changes)", "Al through sheets with two chalcogen vacancies, one in each face and as close as they can be (the sheet changes)"], "method": "Plane-wave PAW DFT in our DFT code, with a smooth cutoff about 330 eV, Gaussian smearing of 0.1 eV, a dipole correction and a search for lower electronic states at each minimum and top. Structures, and every value that names no other method, are from rev-vdW-DF2 on a shifted 2×2 k-mesh, at its own lattice constant. The values of r²SCAN+rVV10, RPBE are single points at those structures, and not their own minima or saddles. RPBE has no dispersion. In our tests r²SCAN+rVV10 made cells of this sheet magnetic with no guest, which is probably false and makes that method's values noisy. Each value under energies includes the change that rev-vdW-DF2 gave on a shifted 4×4 k-mesh. The periodic cell is neutral, with one guest, and the sheet free-standing, with no substrate, metal film or field. Energies are static, with no zero-point or thermal terms, and with collinear spin and no spin–orbit coupling.", "search": "The learned potential PET-MAD-S 1.6 proposed the structures: it dropped the atom on up to ten spots of each face (or of one, where they're alike) and put it at 16 random places in the sheet, all within 2.5 Å of the defect's middle, and relaxed 14 ways through, of which 3 had their minima relaxed in DFT. The minima and tops given here were then relaxed in rev-vdW-DF2, with every atom free and the cell fixed, the tops by a climbing elastic band. The atom was also dropped into the widest channel in rev-vdW-DF2 itself. The path is the lowest over all those hops, which may be joined through copies by symmetry. Hops that looked far lower than the highest weren't climbed. No path was tried on which the atom stays behind in place of one of the sheet's, so a lower route may exist.", "lab_check": "The barriers are unchecked, as we found no measured one for a metal's passage through a known opening. Against related measurements, mostly on supported sheets or bulk crystals, r²SCAN+rVV10 missed two of our marks. Taking a top under the free atom's energy plus 0.3 eV as passable, it gave 4 of 5 reported outcomes (3 of them inferred with DFT's help), but not the only one that was blocked, Au at bilayer silica. For K on graphene it gave a binding 46% (0.46 eV) stronger, and a height just over 7% lower, than those on graphite, against marks of 25% and 7%. It met our marks on 6 bond lengths in graphene's holes (1.2% off on average; 4 are EXAFS fits of N-doped carbon powders) and on adatoms' sites and magnetism (5 of 6 right, but not Co's site).", "known_errors": "The search can miss a lower path or minimum. A second one, with other random starts and twice the effort, moved 5 of 58 random cases' barriers by over 0.1 eV: one down by 0.4 eV (53%), and four up by 8 to 14%. Another learned potential led DFT to a barrier over 0.1 eV lower in 2 of 27 (by 4 to 5%), and to such a deeper minimum in 1 of 28 (by 7% of its binding). Cells about twice as large moved 10 barriers by 0.05 eV on average (1.5% of their mean, but 45% of the smallest), and their binding energies by up to 7%, though the cases that depend most on the k-mesh weren't among them. In 4 cases VASP, on the same structures, differed by up to 0.02 eV in the barrier (at most 8%) and up to 0.13 eV in the binding energy (29% of that one).", "definitions": "A minimum counts if the guest has pulled none of the sheet's atoms from its place and lies within 3.3 Å of the defect's axis, or else only where no other was found. A landing is the lowest such one that an atom dropped from that side relaxed into, which can lie within the sheet, or at which the proposed paths stopped at over 2.1 Å from the middle on that side, if the way from there has the same top. A barrier is the path's top over that landing, so it leaves out the energy to get away again afterwards. The binding energy is the free atom's and the empty sheet's, less that of the deepest minimum that counts, which needn't lie on the path. A height is over the sheet's middle plane, as that lies about the atom. The solid metal is fcc Al.", "empty_sheet": {"cell": "Nb16S30", "unstrained_lattice_constant_A": 3.332, "faces_are_alike": true, "widest_straight_channel_radius_to_the_nuclei_A": 1.89, "cell_moment_muB": {"rev-vdW-DF2": 0.0, "r²SCAN+rVV10": 1.86, "RPBE": 0.59}, "work_function_of_the_upper_face_eV": 6.1, "about": "This is the lowest form that was found from starts near the plain cut. One whose atoms have hopped to other sites could be lower.", "largest_move_as_the_opening_relaxed_A": 0.08}, "free_atom_moment_muB": {"rev-vdW-DF2": 1.0, "r²SCAN+rVV10": 1.0, "RPBE": 1.0}, "energies": {"barrier_from_above_eV": {"rev-vdW-DF2": 1.68, "r²SCAN+rVV10": 1.94, "RPBE": 1.57}, "binding_energy_eV": {"rev-vdW-DF2": 3.89, "r²SCAN+rVV10": 4.18, "RPBE": 3.44}, "top_over_the_free_atom_eV": {"rev-vdW-DF2": -2.21, "r²SCAN+rVV10": -2.24, "RPBE": -1.86}, "deepest_minimum_over_the_solid_metal_eV": {"rev-vdW-DF2": -0.55}, "top_over_the_solid_metal_eV": {"rev-vdW-DF2": 1.13}, "deepest_minimum_over_an_adatom_on_the_perfect_sheet_eV": {"rev-vdW-DF2": -0.07, "r²SCAN+rVV10": -0.42, "RPBE": -0.14}, "top_over_an_adatom_on_the_perfect_sheet_eV": {"rev-vdW-DF2": 1.61, "r²SCAN+rVV10": 1.52, "RPBE": 1.43}}, "agreement": {"barrier_from_above": "The 3 functionals span 0.37 eV (22% of rev-vdW-DF2's value), and agree on the sign.", "binding_energy": "The 3 functionals span 0.74 eV (19% of rev-vdW-DF2's value), and agree on the sign.", "top_over_the_free_atom": "The 3 functionals span 0.38 eV (17% of rev-vdW-DF2's value), and agree on the sign."}, "rates": {"about": "log₁₀ of the passages a second of an atom at the upper landing, by Arrhenius's law with an assumed, and not calculated, attempt frequency of 10¹³ per second. It leaves out getting away on the far side, and the atom's leaving by easier ways.", "at_100_C": {"rev-vdW-DF2": -9.7, "r²SCAN+rVV10": -13.2, "RPBE": -8.2, "spread_in_decades": 5.0}, "at_400_C": {"rev-vdW-DF2": 0.4, "r²SCAN+rVV10": -1.5, "RPBE": 1.2, "spread_in_decades": 2.8}}, "landing_from_above": {"height_A": 1.98, "nearest_neighbours_A": {"S": [2.3, 2.3], "Nb": [2.69, 2.69]}, "guest_hirshfeld_moment_muB": 0.0, "guest_bader_charge_e": 1.06, "largest_move_of_a_sheet_atom_A": 0.17, "cell_moment_muB": {"rev-vdW-DF2": 0.0, "r²SCAN+rVV10": 0.8, "RPBE": 0.0}, "work_function_of_the_upper_face_eV": 5.74}, "top_of_the_path": {"height_A": 1.25, "nearest_neighbours_A": {"S": [2.38], "Nb": [2.73, 2.74]}, "guest_hirshfeld_moment_muB": 0.0, "guest_bader_charge_e": 0.96, "sheet_bonds_opened": ["Nb–S from 2.54 to 4.30 Å"], "sheet_bonds_made": ["Nb–S from 4.16 to 2.48 Å"], "largest_move_of_a_sheet_atom_A": 1.5, "cell_moment_muB": {"rev-vdW-DF2": 0.0, "r²SCAN+rVV10": 1.07, "RPBE": 0.0}, "work_function_of_the_upper_face_eV": 5.76, "energy_of_bending_the_sheet_alone_eV": 2.19}, "path": {"about": "From above to below, in rev-vdW-DF2, without the finer mesh. Energies count from the landing from above, and the images' include the smearing's entropy.", "steps": [{"minimum_eV": 0.0, "height_A": 1.98, "nearest_neighbours_A": {"S": [2.3, 2.3], "Nb": [2.69, 2.69]}}, {"hop": "climbed", "top_eV": 1.52, "images_height_A": [1.98, 1.89, 1.81, 1.62, 1.42, 1.36], "images_eV": [0.0, 0.22, 0.9, 1.22, 1.54, 1.42], "images_cell_moment_muB": [0, 0, 0, 0, 0, 0]}, {"minimum_eV": 1.4, "height_A": 1.36, "nearest_neighbours_A": {"S": [2.34, 2.4], "Nb": [2.68, 2.8]}}, {"hop": "climbed", "top_eV": 1.71, "images_height_A": [1.36, 1.46, 1.25, 0.59, -0.05, -0.52, -0.77], "images_eV": [1.42, 1.59, 1.72, 1.52, 1.4, 1.16, 0.97], "images_cell_moment_muB": [0, 0, 0, 0, 0, 0, 0]}, {"minimum_eV": 0.96, "height_A": -0.77, "nearest_neighbours_A": {"S": [2.29, 2.4, 2.47], "Nb": [2.91, 2.94]}}, {"hop": "climbed", "top_eV": 1.32, "images_height_A": [-0.77, -1.09, -1.39, -1.55, -1.62, -1.94, -1.95, -1.98], "images_eV": [0.97, 1.09, 1.29, 1.33, 0.79, 0.42, 0.28, 0.0], "images_cell_moment_muB": [0, 0, 0, 0, 0, 0, 0, 0]}, {"minimum_eV": 0.0, "height_A": -1.98, "nearest_neighbours_A": {"S": [2.3, 2.3], "Nb": [2.69, 2.69]}}], "crosses_this_far_from_the_axis_A": 1.3, "higher_paths_tops_eV": [1.74, 2.0]}, "structures": {"about": "Cartesian positions in Å, from rev-vdW-DF2, of the guest and of 24 of the sheet's atoms about its way.", "cell": [[13.329, 0.0, 0.0], [-6.664, 11.543, 0.0], [0.0, 0.0, 17.0]], "empty": ["Nb -1.64 0.95 0.00", "Nb -3.34 3.89 0.00", "S -1.66 2.81 1.55", "S -1.66 2.81 -1.55", "Nb 1.71 -4.84 0.00", "Nb 0.00 -1.89 0.00", "S 1.60 -2.84 1.55", "S 1.60 -2.84 -1.55", "Nb 1.64 0.94 0.00", "S 3.26 0.03 1.55", "S 3.26 0.03 -1.55", "Nb -0.01 3.82 0.00", "S 1.65 2.81 1.55", "S 1.65 2.81 -1.55", "Nb 3.32 -1.92 0.00", "S -4.99 -2.88 1.56", "S -4.99 -2.88 -1.56", "Nb -5.04 0.94 0.00", "S -3.26 0.03 1.55", "S -3.26 0.03 -1.55", "Nb -1.69 -4.84 0.00", "Nb -3.31 -1.91 0.00", "S -1.61 -2.84 1.55", "S -1.61 -2.84 -1.55"], "landing_from_above": ["Al -1.18 -0.68 2.00", "Nb -1.65 1.00 -0.04", "Nb -3.32 3.85 -0.03", "S -1.65 2.84 1.55", "S -1.65 2.84 -1.61", "Nb 1.68 -4.80 -0.03", "Nb 0.04 -1.93 -0.04", "S 1.63 -2.85 1.55", "S 1.63 -2.85 -1.62", "Nb 1.62 0.94 -0.02", "S 3.26 0.01 1.55", "S 3.27 0.03 -1.57", "Nb 0.00 3.79 -0.01", "S 1.64 2.81 1.55", "S 1.66 2.81 -1.57", "Nb 3.29 -1.90 -0.01", "S -4.99 -2.88 1.58", "S -4.95 -2.86 -1.54", "Nb -5.01 0.98 0.01", "S -3.35 0.01 1.70", "S -3.28 0.02 -1.53", "Nb -1.66 -4.82 0.01", "Nb -3.31 -1.91 0.04", "S -1.67 -2.90 1.70", "S -1.63 -2.85 -1.53"], "top_of_the_path": ["Al -0.84 -0.80 1.43", "Nb -1.80 1.18 -0.22", "Nb -3.32 3.78 -0.22", "S -1.71 2.92 1.46", "S -1.59 2.89 -1.82", "Nb 1.64 -5.19 -0.78", "Nb 0.48 -3.09 0.76", "S 1.82 -2.27 2.38", "S 1.77 -2.87 -1.24", "Nb 1.56 1.01 0.15", "S 3.32 0.21 1.70", "S 3.19 -0.01 -1.36", "Nb 0.00 3.85 -0.06", "S 1.59 2.90 1.60", "S 1.63 2.73 -1.53", "Nb 3.35 -1.82 0.32", "S -5.01 -2.89 1.60", "S -5.01 -2.87 -1.53", "Nb -4.95 0.99 -0.04", "S -3.22 0.01 1.57", "S -3.31 -0.06 -1.64", "Nb -1.85 -4.84 -0.09", "Nb -3.38 -1.95 0.03", "S -1.82 -2.93 1.87", "S -1.39 -2.71 -1.22"]}, "run_times": ["relaxation with rev-vdW-DF2 in our DFT code (3 atoms): 11 s on 8 vCPUs (AMD EPYC).", "starting structures, relaxed by the learned potential PET-MAD-S 1.6 (46 atoms): 42 s on 4 vCPUs (AMD EPYC).", "rev-vdW-DF2 relaxations in our DFT code, with searches for lower electronic states, 22 runs (46 to 47 atoms): 75 to 227 s each on 16 vCPUs (AMD EPYC, Intel Xeon).", "a search for resting places and paths, by the learned potential PET-MAD-S 1.6 (47 atoms): 812 s on 8 vCPUs (AMD EPYC).", "rev-vdW-DF2 climbing elastic band in our DFT code, with a search for lower electronic states at its top, 5 runs (47 atoms): 218 to 813 s each on 16 vCPUs (AMD EPYC, Intel Xeon).", "single points in our DFT code, with searches for lower electronic states, by rev-vdW-DF2, r²SCAN+rVV10, RPBE, 4 runs (1 to 47 atoms): 67 to 1,640 s each on 16 vCPUs (AMD EPYC, Intel Xeon).", "single points in our DFT code, with searches for lower electronic states, by rev-vdW-DF2 (46 atoms): 178 s on 16 vCPUs (Intel Xeon).", "rev-vdW-DF2 relaxation of the solid metal in our DFT code (1 atoms): 9 s on 8 vCPUs (AMD EPYC)."]}